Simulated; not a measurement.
{"formula": "Sr2RuO4", "space_group": "I4/mmm", "property": "surface energy and work function", "of": {"face": "(1 0 1)", "terminations": ["O, with Sr at 0.54 Å beneath it as cut", "Sr, with O at 0.71 Å beneath it as cut"]}, "method": {"name": "r²SCAN on a slab", "program": "dft", "known_error": "In our r²SCAN tests on four faces of Fe and Ni, work functions were 0.25 to 1.0 eV too low, and Fe's mean surface energy matched measurement; other magnets' are untested."}, "notes": ["The slab was started in the crystal's magnetic order, and no other was tried at the face.", "The surface stress is rough: in our test on one face of a metal, it went from 0.8 to 1.9 N/m with the mesh and the thickness.", "The moments are sizes, for each element's outermost atoms, however deep those lie. Each is within a sphere whose radius is about 0.4 of its atom's shortest bond, so a change in that bond at the face changes the value by that alone.", "The cut breaks 31.0 Sr–O (2.69 to 2.76 Å) and 3.9 Ru–O (1.95 Å) bonds per nm², for the two new faces together.", "The slab's two sides differ, so its energy and stress are their means, and any pair of numbers is in the order of the terminations.", "The slab is bare and stoichiometric. A learned potential (PET-OMat) chose its cut and starting positions, from which r²SCAN relaxed it, with its middle held. A reconstruction may have been missed, and no other thickness was tried.", "The remaining notes are on the crystal's structure and ground state.", "Without a U, r²SCAN can turn an insulating oxide or halide with moments into a metal.", "r²SCAN can give a metal moments that are too large, or that the real one lacks, and can choose the wrong order."], "caution": "The crystal's structure or ground state is in some doubt; see the notes after the results.", "structure": {"cell": {"a": 3.89, "c": 12.691}, "sites": [["Sr", "4e", 0, 0, 0.3538], ["Ru", "2a", 0, 0, 0], ["O", "4c", 0, 0.5, 0], ["O", "4e", 0, 0, 0.1618]], "relaxed_in": "r²SCAN", "starting_structure": "a measured one from the Crystallography Open Database", "slab": {"atoms": 21, "thickness_A": 11.2, "surface_cell": {"a": 3.89, "b": 6.92, "gamma": 106.3}}}, "values": {"mean_surface_energy_J_per_m2": 1.3, "work_function_eV": [3.72, 2.15], "mean_tensile_surface_stress_averaged_over_directions_N_per_m": 1.1, "outer_atoms_move_out_from_slab_middle_A": [{"O": -0.05}, {"Sr": -0.26}], "moment_within_spheres_of_topmost_atoms_μB": [{"Ru": 1.35}, {"Ru": 1.5}], "their_moment_within_spheres_in_the_crystal_μB": [{"Ru": 1.09}, {"Ru": 1.09}]}, "ground_state": {"method": "r²SCAN", "program": "dft", "energy_above_hull_meV_per_atom": 0, "magnetic_order": "ferromagnetic", "kind_of_order_is_decided_in_this_method": false}, "notes_on_the_results": {"notes": ["Another cut of this face gives 1.25 J/m², as the mean of its two sides.", "Another cut of this face gives 1.31 J/m².", "The remaining notes are on the crystal's structure and ground state.", "The magnetic order is undecided, since the lowest states are too close to rank with confidence.", "The Ru ions lie on a symmetry axis and, by a rough count from the net moment, may have their d level partly filled, and no run started from a Jahn–Teller distortion that alternates from ion to ion. So r²SCAN could have missed a gap that needs such a distortion, or an order of the orbitals or charges.", "The ground state leaves out spin–orbit coupling, which is strong on Ru, and can change or remove the moments, and with them the order and any gap."]}, "run_times": {"this_property": ["The learned potential PET-OMat, first guess at the structure, which DFT may not use (7 atoms): 6 s on 4 vCPUs (AMD EPYC).", "The learned potential PET-OMat, screening and relaxations of candidate slabs, 3 runs (at most 96 atoms): from 64 s (1 face) to 2.7 min (13 faces) on 16 vCPUs (Intel Xeon), summing to 4.9 min.", "r²SCAN relaxation in a fixed cell, 5 runs (spin-polarised, cell with vacuum): from 48 s (14 atoms, 100 k-points, 3 steps) to 29 min (42 atoms, 30 k-points, 7 steps) on 16 vCPUs (AMD EPYC), summing to 60 min.", "r²SCAN single point, 10 runs (spin-polarised): from 40 s (14 atoms, 196 k-points, cell with vacuum) to 14 min (56 atoms, 49 k-points, cell with vacuum) on 16 vCPUs, summing to 50 min.", "Together these used 30 vCPU-hours.", "These runs were for 5 cuts of its faces together."]}}